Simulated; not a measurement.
{"material": "amorphous SiO₂/largely crystalline HfO₂ with an oxide layer of 75% Te and 25% Dy", "family": "dipole layers between amorphous silica and largely crystalline hafnia", "design": {"dopant": "Te", "codopant": "Dy", "share": 25}, "added_cations_1e14_per_cm2": {"Dy": 1.81, "Te": 5.44}, "method": "Learned potentials made this structure. NEP89 quenched the two films, and PET-MAD relaxed them, and then, with every mass set to 25 u, melted the middle of the stack at 5000 K, held it at 3200 K for 4.5 ps, cooled it to 1400 K in 9 ps and then to 100 K, and relaxed it. r²SCAN in our DFT code at 500 eV (PAW, Γ point, dipole correction) then relaxed it for up to 12 steps, towards 0.12 eV/Å. Atoms tagged 0 stayed where the potentials put them, and those tagged 2 moved as one body. The undoped stacks' and crystalline oxides' values were calculated beforehand in our DFT code, with the same PAW files. A threshold shift is the vacuum step of a blank, which is the same stack with a layer of HfO₂, less this stack's. The learned potential is poor for open 4f shells, so it melted Y in place of Dy, and only the DFT relaxation tells the two apart. There Dy is trivalent, with its 4f electrons held in the core, so their levels are left out of the gap.", "check_against_measurements": "This method missed its check: for six elements, differences between mean shifts were 0.32 V off, where 0.25 was allowed and predicting no change gives 0.44. That supports a large change's direction, and not its size. The other quantities are unchecked. Measured with Dy alone, in other stacks: about −0.25 V from a 1 nm cap, of which an unknown share reached the interface (Van Elshocht et al., Journal of Vacuum Science and Technology B 27, 209, 2009). No measured shift was compared for Te.", "limits": "There is no silicon channel, gate metal or fixed charge, and the layer was put at the interface by hand. The potentials have no explicit long-range electrostatics. PET-MAD's energies favour large dipoles more than r²SCAN's do, so it probably exaggerates differences between layers. The slab's free faces can set its gap. The melt's height is fixed by an assumed volume for each oxide, which the added thickness mostly repeats.", "note": "This is one small glass. Its step scatters from glass to glass by 0.6 to 1.2 V, depending on the layer, so only the mean of many is a prediction. A state's shares are as our DFT code divides it among the atoms, and another division would give other shares.", "caution": "Some of these results are doubtful; see the notes after them.", "zero_of_the_shifts": "The blank only adds HfO₂ to HfO₂, which should shift nothing, yet its vacuum step lies 0.26 ± 0.05 V from that of the stack with no layer, for an unknown cause. So the zero of these shifts is unsure by about that much, and those from the blank were mostly more negative than the measured ones.", "threshold_shift_of_all_cells_V": {"mean": -0.775, "standard_error": 0.076, "cells": 127, "mean_from_the_stack_with_no_layer": -0.503}, "r2SCAN": {"vacuum_step_hafnia_less_silica_eV": -0.37, "slab_gap_eV": 3.196, "highest_filled_state_shares": {"O": 0.95, "Si": 0.0, "Hf": 0.05, "Te": 0.0, "Dy": 0.0}, "lowest_empty_state_shares": {"O": 0.44, "Si": 0.02, "Hf": 0.02, "Te": 0.5, "Dy": 0.01}, "threshold_shift_V": -0.92, "largest_force_left_eV_per_angstrom": 0.093, "dopants": {"Dy": {"effective_coordination_number": 5.89, "oxygen_bond_angstrom": 2.282, "share_of_its_oxygens_on_Si": 0.2, "share_of_its_oxygens_on_Hf": 0.7}, "Te": {"effective_coordination_number": 3.27, "oxygen_bond_angstrom": 1.913, "share_of_its_oxygens_on_Si": 0.37, "share_of_its_oxygens_on_Hf": 0.47}}, "Si_O_Si_bridges": 43, "oxygens_on_one_Si": 10, "O_O_bonds": 0}, "structure_from_the_learned_potentials": {"cell_angstrom": [10.5, 10.5, 30.0], "elements": "O Si O Si O O O Si Si Si Si O O O O O O O Si O O O O O O O O Si Si O O O Si Si Si Si O O O O O Si O Si Si O O Si O O O Si Si Si O O Si O O O O O O O O O O Si Si O O Si O O O Hf Hf O O O O Hf Hf O O Hf O O O Hf Hf O Hf O O O O O O Hf Hf Hf O Hf Hf O O O O O O O O O Hf Hf Hf O O O O Hf Hf O O O Hf O O Hf O Hf Hf O Hf O O O O Hf O O O O Te O O O O Te Te Te Te O O Dy O O Te Dy O O O O O O O", "tags": "00011100100010000111001100100010110000110000111000011111110011111011111012211122112222122111112111222211121111111112222122222211112121212212222211111111111111111111111", "positions_angstrom": [[5.39, 8.342, 5.885], [2.246, 3.444, 5.969], [2.34, 6.485, 7.953], [1.993, 8.649, 11.683], [8.9, 4.977, 10.731], [4.964, 10.222, 16.081], [1.194, 2.421, 5.252], [0.856, 8.887, 6.468], [7.569, 4.301, 10.118], [4.861, 2.137, 6.584], [2.404, 6.354, 6.324], [0.125, 1.775, 7.577], [9.62, 10.295, 10.539], [1.341, 10.381, 6.03], [5.27, 7.155, 8.201], [6.27, 3.005, 6.596], [5.158, 4.375, 8.444], [3.776, 3.695, 10.323], [0.926, 3.243, 12.8], [6.554, 9.154, 14.72], [3.773, 2.955, 5.677], [7.704, 4.504, 8.479], [6.439, 1.051, 12.546], [1.555, 10.21, 11.705], [3.962, 6.274, 5.955], [1.108, 8.76, 8.065], [2.306, 8.23, 10.161], [6.443, 4.4, 7.448], [5.823, 9.786, 6.499], [7.312, 9.922, 5.91], [7.098, 0.279, 10.157], [1.628, 7.661, 5.729], [4.78, 4.913, 9.963], [6.34, 1.418, 10.975], [0.986, 2.712, 8.557], [5.941, 8.342, 9.056], [6.418, 5.698, 6.456], [5.719, 9.681, 8.128], [0.27, 3.59, 14.277], [2.519, 3.029, 13.172], [4.353, 1.982, 8.135], [0.433, 1.247, 6.073], [5.031, 0.62, 6.025], [8.786, 10.09, 6.463], [0.021, 0.279, 11.849], [5.186, 8.486, 10.461], [3.404, 8.215, 12.384], [1.553, 7.498, 8.967], [9.752, 8.802, 6.2], [9.444, 0.815, 5.611], [1.853, 4.984, 5.634], [10.014, 8.365, 13.377], [10.484, 5.024, 10.373], [4.603, 7.454, 11.551], [0.757, 4.462, 11.717], [8.475, 2.43, 18.97], [5.543, 8.616, 15.898], [4.736, 1.406, 10.595], [0.121, 3.906, 9.204], [8.699, 10.322, 8.078], [7.579, 8.407, 9.415], [6.259, 5.128, 10.607], [3.412, 4.198, 20.74], [0.491, 6.46, 9.758], [2.058, 1.924, 9.587], [2.088, 3.343, 7.568], [7.435, 4.871, 13.331], [8.307, 9.912, 9.582], [3.7, 2.213, 9.602], [7.177, 2.779, 10.569], [0.205, 1.878, 12.195], [5.295, 6.881, 6.599], [8.699, 0.661, 20.841], [7.701, 0.603, 24.744], [7.372, 9.353, 22.931], [4.565, 5.878, 20.536], [7.244, 0.61, 19.344], [0.798, 7.511, 21.011], [10.141, 0.608, 24.694], [4.844, 9.359, 22.735], [1.827, 5.862, 14.97], [1.93, 4.056, 19.266], [1.01, 4.103, 23.22], [2.45, 4.102, 24.746], [4.891, 7.607, 24.693], [8.846, 5.853, 24.32], [8.669, 4.076, 20.907], [7.7, 4.103, 24.748], [2.123, 2.353, 22.932], [9.803, 2.383, 20.641], [9.776, 5.858, 20.6], [7.086, 3.89, 17.182], [6.333, 0.69, 14.464], [5.989, 0.615, 21.118], [2.451, 0.602, 24.746], [4.264, 7.638, 15.599], [8.776, 7.628, 20.815], [0.708, 0.639, 21.136], [7.373, 2.354, 22.933], [3.595, 5.852, 24.321], [3.596, 9.351, 24.32], [6.26, 4.104, 23.221], [8.518, 9.49, 19.006], [7.231, 4.117, 19.383], [9.813, 9.362, 20.591], [2.123, 9.353, 22.932], [2.168, 10.126, 15.406], [5.903, 7.576, 21.045], [5.735, 7.053, 12.625], [3.458, 0.499, 20.758], [0.747, 4.08, 21.013], [5.937, 4.198, 21.062], [8.689, 7.516, 12.953], [1.669, 3.884, 16.985], [4.565, 2.384, 20.603], [1.009, 0.603, 23.22], [8.846, 2.353, 24.322], [10.141, 4.108, 24.69], [10.095, 2.36, 22.736], [8.418, 5.753, 19.042], [7.701, 7.603, 24.745], [1.01, 7.603, 23.218], [8.846, 9.353, 24.32], [2.45, 7.601, 24.744], [10.094, 9.362, 22.734], [10.094, 5.862, 22.735], [4.736, 9.378, 20.663], [5.874, 9.558, 19.087], [5.949, 2.364, 19.226], [1.782, 7.494, 19.145], [2.123, 5.851, 22.931], [1.906, 0.714, 19.501], [6.26, 7.603, 23.22], [3.15, 2.373, 19.052], [6.26, 0.602, 23.219], [1.804, 7.67, 17.054], [7.373, 5.852, 22.934], [10.142, 7.608, 24.691], [3.024, 10.207, 18.046], [3.596, 2.352, 24.322], [4.845, 2.359, 22.737], [4.89, 4.107, 24.693], [4.891, 0.604, 24.692], [4.844, 5.862, 22.736], [0.546, 4.775, 15.817], [3.218, 5.745, 18.676], [6.242, 7.678, 17.016], [3.478, 7.782, 20.219], [7.268, 0.905, 17.198], [8.24, 2.452, 16.726], [4.349, 3.48, 13.655], [3.299, 0.662, 16.476], [1.99, 7.964, 15.229], [5.791, 5.69, 18.94], [0.66, 5.8, 19.054], [4.704, 5.84, 17.004], [0.76, 7.864, 12.409], [0.659, 2.303, 19.112], [7.184, 6.579, 13.818], [7.258, 7.671, 19.122], [9.828, 9.973, 13.099], [7.594, 2.082, 14.917], [0.878, 9.374, 19.222], [4.029, 6.175, 10.689], [4.597, 1.792, 14.499], [10.473, 8.088, 14.912], [4.343, 4.46, 15.213]]}, "structure_after_r2SCAN": {"cell_angstrom": [10.5, 10.5, 30.0], "elements": "O Si O Si O O O Si Si Si Si O O O O O O O Si O O O O O O O O Si Si O O O Si Si Si Si O O O O O Si O Si Si O O Si O O O Si Si Si O O Si O O O O O O O O O O Si Si O O Si O O O Hf Hf O O O O Hf Hf O O Hf O O O Hf Hf O Hf O O O O O O Hf Hf Hf O Hf Hf O O O O O O O O O Hf Hf Hf O O O O Hf Hf O O O Hf O O Hf O Hf Hf O Hf O O O O Hf O O O O Te O O O O Te Te Te Te O O Dy O O Te Dy O O O O O O O", "tags": "00011100100010000111001100100010110000110000111000011111110011111011111012211122112222122111112111222211121111111112222122222211112121212212222211111111111111111111111", "positions_angstrom": [[5.39, 8.342, 5.885], [2.246, 3.444, 5.969], [2.34, 6.485, 7.953], [1.876, 8.674, 11.635], [8.866, 4.993, 10.697], [4.467, 10.262, 15.917], [1.194, 2.421, 5.252], [0.856, 8.887, 6.468], [7.528, 4.301, 10.122], [4.861, 2.137, 6.584], [2.404, 6.354, 6.324], [0.125, 1.775, 7.577], [9.624, 10.277, 10.469], [1.341, 10.381, 6.03], [5.27, 7.155, 8.201], [6.27, 3.005, 6.596], [5.158, 4.375, 8.444], [3.757, 3.687, 10.3], [0.808, 3.285, 12.662], [6.06, 9.188, 14.493], [3.773, 2.955, 5.677], [7.704, 4.504, 8.479], [6.31, 1.011, 12.545], [1.505, 10.25, 11.703], [3.962, 6.274, 5.955], [1.108, 8.76, 8.065], [2.291, 8.266, 10.134], [6.443, 4.4, 7.448], [5.823, 9.786, 6.499], [7.312, 9.922, 5.91], [7.094, 0.299, 10.156], [1.628, 7.661, 5.729], [4.751, 4.915, 9.948], [6.299, 1.404, 10.998], [0.986, 2.712, 8.557], [5.941, 8.342, 9.056], [6.418, 5.698, 6.456], [5.719, 9.681, 8.128], [0.084, 3.665, 14.08], [2.369, 2.991, 13.043], [4.353, 1.982, 8.135], [0.433, 1.247, 6.073], [5.031, 0.62, 6.025], [8.786, 10.09, 6.463], [-0.032, 0.328, 11.777], [5.196, 8.437, 10.483], [3.266, 8.186, 12.343], [1.553, 7.498, 8.967], [9.752, 8.802, 6.2], [9.444, 0.815, 5.611], [1.853, 4.984, 5.634], [9.713, 8.427, 13.097], [10.438, 5.063, 10.318], [4.494, 7.43, 11.538], [0.744, 4.552, 11.643], [7.702, 2.444, 18.565], [4.966, 8.686, 15.585], [4.703, 1.385, 10.575], [0.121, 3.906, 9.204], [8.699, 10.322, 8.078], [7.571, 8.41, 9.397], [6.224, 5.153, 10.595], [2.617, 4.23, 20.374], [0.444, 6.488, 9.695], [2.046, 1.912, 9.572], [2.088, 3.343, 7.568], [7.619, 5.076, 13.328], [8.283, 9.915, 9.572], [3.685, 2.2, 9.595], [7.114, 2.792, 10.59], [0.099, 1.939, 12.03], [5.295, 6.881, 6.599], [7.875, 0.708, 20.425], [6.869, 0.672, 24.323], [6.541, 9.422, 22.51], [3.771, 5.929, 20.144], [6.471, 0.66, 18.91], [-0.025, 7.594, 20.604], [9.31, 0.677, 24.272], [4.012, 9.428, 22.313], [1.602, 6.002, 14.854], [1.156, 4.13, 18.921], [0.179, 4.172, 22.798], [1.618, 4.171, 24.325], [4.06, 7.677, 24.272], [8.015, 5.922, 23.898], [7.849, 4.125, 20.467], [6.869, 4.172, 24.327], [1.292, 2.422, 22.511], [9.004, 2.439, 20.232], [8.966, 5.915, 20.179], [6.577, 3.958, 16.765], [6.074, 0.776, 14.507], [5.194, 0.697, 20.669], [1.619, 0.671, 24.324], [3.618, 7.825, 15.218], [7.975, 7.698, 20.4], [-0.114, 0.707, 20.708], [6.541, 2.424, 22.511], [2.764, 5.922, 23.9], [2.764, 9.421, 23.898], [5.429, 4.174, 22.8], [7.736, 9.544, 18.562], [6.44, 4.179, 18.933], [9.014, 9.425, 20.162], [1.291, 9.422, 22.51], [1.734, 10.295, 15.17], [5.096, 7.64, 20.612], [5.501, 6.89, 12.681], [2.646, 0.583, 20.396], [-0.083, 4.158, 20.605], [5.132, 4.239, 20.619], [8.323, 7.788, 12.549], [1.119, 4.022, 16.698], [3.798, 2.441, 20.178], [0.178, 0.672, 22.799], [8.015, 2.423, 23.9], [9.31, 4.178, 24.269], [9.264, 2.429, 22.314], [7.62, 5.821, 18.637], [6.87, 7.672, 24.324], [0.179, 7.672, 22.796], [8.014, 9.422, 23.899], [1.619, 7.671, 24.323], [9.263, 9.431, 22.313], [9.263, 5.931, 22.313], [3.93, 9.464, 20.239], [5.099, 9.616, 18.661], [5.158, 2.403, 18.735], [1.006, 7.569, 18.81], [1.291, 5.921, 22.51], [1.118, 0.78, 19.113], [5.429, 7.672, 22.799], [2.371, 2.431, 18.651], [5.428, 0.672, 22.798], [1.383, 7.806, 16.757], [6.542, 5.921, 22.512], [9.31, 7.677, 24.269], [2.417, 10.275, 17.792], [2.764, 2.421, 23.9], [4.014, 2.428, 22.316], [4.059, 4.176, 24.271], [4.06, 0.674, 24.271], [4.013, 5.931, 22.315], [0.138, 4.98, 15.48], [2.409, 5.85, 18.423], [5.536, 7.626, 16.647], [2.667, 7.883, 19.887], [6.732, 1.02, 16.635], [7.82, 2.616, 16.399], [4.149, 3.514, 13.524], [2.853, 0.775, 16.298], [1.548, 8.154, 14.949], [4.972, 5.716, 18.504], [-0.139, 5.878, 18.627], [3.772, 6.01, 16.643], [0.521, 7.93, 12.187], [-0.126, 2.376, 18.703], [7.135, 6.744, 13.737], [6.46, 7.716, 18.748], [9.723, 10.064, 13.013], [7.332, 2.314, 14.562], [0.102, 9.452, 18.789], [3.949, 6.169, 10.623], [4.367, 1.869, 14.396], [9.968, 7.95, 14.625], [3.953, 4.505, 15.042]]}, "notes_on_the_results": {"known_limit": "Where our DFT code holds a lanthanide's 4f shell in the core, it uses pslibrary's PAW files with an added f projector. That projector was set by agreement with VASP, so a repeat in VASP isn't wholly independent. "}, "run_times": ["melt and quench of 2 cells with the learned potential PET-MAD, 64 runs (167 atoms): 2,079 to 9,464 s each on 4 vCPUs (AMD EPYC, Intel Xeon).", "r²SCAN relaxation in our DFT code, 127 runs (167 atoms): 166 to 764 s each on 16 vCPUs (AMD EPYC, Intel Xeon).", "HSE06 single point in our DFT code, 4 runs (167 atoms): 463 to 773 s each on 16 vCPUs (AMD EPYC)."]}